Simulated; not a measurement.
{"formula": "LaNbB4", "space_group": "P6/mmm", "property": "electric field gradients and quadrupole couplings", "method": {"name": "r²SCAN", "program": "dft", "known_error": "In our tests on 74 crystals, 83 quadrupole couplings of various elements lay typically 10% from the measured ones, and within 25% four times in five, though small ones can be far off."}, "notes": ["The gradients are for atoms at rest. Vzz is the tensor's principal value of largest size. A coupling is the size of eQVzz/h, for the isotope's tabulated quadrupole moment Q (Stone, IAEA, INDC(NDS)-0833, 2021)."], "caution": "Some of these results are doubtful; see the notes after them.", "values": {"sites": {"La": {"Vzz_1e21_V_per_m2": -24.4, "asymmetry": 0.0, "isotope": "139La", "quadrupole_coupling_size_MHz": 122, "highest_NQR_line_MHz": 26.0}, "Nb": {"Vzz_1e21_V_per_m2": 2.06, "asymmetry": 0.0, "isotope": "93Nb", "quadrupole_coupling_size_MHz": 16.0, "highest_NQR_line_MHz": 2.66}, "B": {"Vzz_1e21_V_per_m2": 0.24, "asymmetry": 0.0, "Vzz_axis": "along c", "isotope": "11B", "quadrupole_coupling_size_MHz": 0.238, "highest_NQR_line_MHz": 0.119}}}, "structure": {"cell": {"a": 3.149, "c": 7.843}, "sites": [["La", "1a", 0, 0, 0], ["Nb", "1b", 0, 0, 0.5], ["B", "4h", "1/3", "2/3", 0.2889]], "relaxed_in": "r²SCAN", "starting_structure": "a calculated one from the Open Quantum Materials Database"}, "ground_state": {"method": "r²SCAN", "program": "dft", "energy_above_hull_meV_per_atom": 40, "magnetic_order": "none"}, "notes_on_the_results": {"notes": ["By Löwdin's projections, B's p orbital along the axis of Vzz holds 0.85 electrons, and the two across it 0.83 each on average. These counts move charge from anions to cations, so they compare only between sites with like neighbours, and to about 0.03 electron. In our tests an imbalance of under 0.2 electron followed the gradient poorly.", "At La and Nb, a coarser mesh of k-points may change the gradient by up to a quarter, or by 0.04 × 10²¹ V/m² where it is small."]}, "run_times": {"this_property": ["r²SCAN single point with electric field gradients, 2 runs (6 atoms): 11 s (3,200 k-points) and 19 s (7,436 k-points) on 4 vCPUs (Intel Xeon).", "r²SCAN single point (6 atoms, 1,792 k-points): 8 s on 4 vCPUs (Intel Xeon).", "Together these used 2.5 vCPU-minutes."]}}